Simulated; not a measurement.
{"formula": "MnV3Sb2(PO4)6", "space_group": "P1", "property": "band gap and magnetic moments under pressure", "method": {"name": "r²SCAN+U (U = 1.7 eV on Mn and 1 eV on V), from cells of slightly less and more volume with the shape and atoms relaxed, at 0 K", "program": "dft", "known_error": "In our tests of r²SCAN on nine mostly stiff crystals without moments, the gap's dE/d ln V was on average 1.0 eV from the measured one and its dE/dP 7 meV per GPa, though a soft crystal's error per GPa can be many times that, and those tests say nothing of a magnet's slopes."}, "notes": ["The slopes leave out spin–orbit coupling, which can change them.", "The remaining notes are on the crystal's structure and ground state.", "In our tests on oxides, the gap in r²SCAN with a U missed measured ones by 0.5 eV on average, and was about as often too wide as too narrow.", "r²SCAN+U can choose the wrong magnetic order, or give one to a crystal that really has none.", "With a U, an order of the d orbitals can distort a crystal far more than it really does."], "caution": "Some of these results are doubtful; see the notes after them.", "structure": {"cell": {"a": 8.521, "b": 8.526, "c": 8.989, "alpha": 90.22, "beta": 118.18, "gamma": 119.86}, "sites": [["Mn", "1a", 0, 0, 0], ["V", "1a", 0.3851, 0.1956, 0.5792], ["V", "1a", 0.3881, 0.6962, 0.0834], ["V", "1a", 0.993, 0.4982, 0.4897], ["Sb", "1a", 0.7212, 0.8593, 0.5813], ["Sb", "1a", 0.7321, 0.3674, 0.0944], ["P", "1a", 0.1733, 0.7951, 0.2659], ["P", "1a", 0.1836, 0.8846, 0.7711], ["P", "1a", 0.4688, 0.5899, 0.7691], ["P", "1a", 0.4737, 0.3834, 0.2668], ["P", "1a", 0.8833, 0.2991, 0.7653], ["P", "1a", 0.8886, 0.0948, 0.2712], ["O", "1a", 0.0412, 0.592, 0.2923], ["O", "1a", 0.0668, 0.7227, 0.6002], ["O", "1a", 0.0766, 0.4596, 0.932], ["O", "1a", 0.0987, 0.1544, 0.441], ["O", "1a", 0.2554, 0.5363, 0.5974], ["O", "1a", 0.2809, 0.9494, 0.4314], ["O", "1a", 0.3129, 0.855, 0.939], ["O", "1a", 0.3142, 0.2115, 0.1024], ["O", "1a", 0.3174, 0.0734, 0.7539], ["O", "1a", 0.3446, 0.7956, 0.2519], ["O", "1a", 0.4583, 0.5531, 0.2447], ["O", "1a", 0.4754, 0.6307, 0.9356], ["O", "1a", 0.491, 0.3499, 0.4367], ["O", "1a", 0.5053, 0.4364, 0.7544], ["O", "1a", 0.6447, 0.7795, 0.7654], ["O", "1a", 0.6735, 0.2413, 0.7442], ["O", "1a", 0.7021, 0.4526, 0.2903], ["O", "1a", 0.7048, 0.9121, 0.2582], ["O", "1a", 0.8443, 0.2557, 0.2921], ["O", "1a", 0.8757, 0.3437, 0.5948], ["O", "1a", 0.891, 0.1013, 0.1042], ["O", "1a", 0.8962, 0.1205, 0.7614], ["O", "1a", 0.9872, 0.8673, 0.7659], ["O", "1a", 0.9956, 0.7833, 0.0969]], "relaxed_in": "r²SCAN+U (U = 1.7 eV on Mn and 1 eV on V)", "starting_structure": "a calculated one from the Materials Project"}, "values": {"gap_slope_with_pressure_meV_per_GPa": null, "gap_slope_with_log_volume_eV": null, "least_direct_gap_slope_with_log_volume_eV": null, "log_moment_slope_with_log_volume": 0.0, "hydrostatic_bulk_modulus_GPa": 55.7}, "ground_state": {"method": "r²SCAN+U", "program": "dft", "energy_above_hull_meV_per_atom": 63, "band_gap_eV": 0.46, "band_gap_with_spin_orbit_eV": 0.45, "magnetic_order": "ferromagnetic"}, "notes_on_the_results": {"notes": ["With 2% less and more volume (steps of 0.02 in ln V), and the shape and atoms relaxed, in the same magnetic order, the pressure changes by +1.08 and −1.15 GPa, which is a bulk modulus of 55.7 GPa. Each 1% of volume changes a by 0.36%, b by 0.37% and c by 0.30%, and the angles too.", "The r²SCAN+U gap changes by −38 meV when squeezed and by +47 meV when stretched. Those make no single slope. The squeezed side alone gives a dE/d ln V of 1.89 eV and the stretched side 2.35, and neither counts as a result.", "The least direct gap changes by −38 meV when squeezed and by +47 meV when stretched. Those make no single slope. The squeezed side alone gives a dE/d ln V of 1.88 eV and the stretched side 2.35, and neither counts as a result.", "The integral of the spin density's size, which is 0.29 μB per atom, changes by +0.02% when squeezed and by +0.02% when stretched, so d ln m/d ln V is 0.00. The net moment doesn't change.", "The remaining notes are on the crystal's structure and ground state.", "The crystal's relaxation began in space group R3 with 36 atoms in the primitive cell, and didn't keep that symmetry."]}, "run_times": {"this_property": ["r²SCAN+U relaxation in a fixed cell, 11 runs (36 atoms, 100 k-points, spin-polarised): from 6.8 min (1 step) to 27 min (8 steps) on 16 vCPUs (Intel Xeon), summing to 3.3 h.", "r²SCAN+U single point with band energies, 3 runs (36 atoms, 100 k-points, bands at 50 k-points, spin-polarised): 2.7 to 9.1 min each on 16 vCPUs (Intel Xeon), summing to 17 min.", "Together these used 58 vCPU-hours."]}}